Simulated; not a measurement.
{"material": "HfS₃ on MoS₂", "family": "stacked monolayers of unlike semiconductors", "design": {"first": "MoS2", "second": "HfS3"}, "what": "The band offsets of one monolayer on another. The barrier for an electron is the second sheet's conduction edge less the first's, and for a hole the first's valence edge less the second's. Where a sheet's two faces are of different elements, the one named last faces the other sheet. A polar sheet's free structure may be given either way up. No sheet's stability was tested. Structures are Cartesian, in Å.", "method": "Each free sheet is relaxed in r²SCAN+rVV10 within its structure type, after a rough relaxation in PBEsol. Its band edges against the vacuum are HSE06's, with r²SCAN's shift by spin–orbit coupling. A slightly strained common cell, relaxed in r²SCAN+rVV10, adds the dipole that joining makes. It stands for a twisted or incommensurate stack, on which the spacing and binding depend. The sheets' mixing of states and screening of each other are left out, as are excitons, and an alloy is one ordered cell. All is in VASP, without spin polarisation.", "check_against_measurements": {"summary": "No barrier for electrons was scored against a measurement in this family. Five between dichalcogenides of Mo, W or Pt were missed by 0.07 eV on average (Baranowski 2017, Li 2021, Catanzaro 2023, Zhao 2024, Zhang 2025). The one that was found for another sheet, from MoS₂ into BN, is converted from two measurements for holes that disagree (Xing 2020, Huberich 2026), and the calculation is 1.3 eV under their mean. The barrier for holes failed its check, mostly through doubtful measurements that it missed by up to 2.8 eV, as from WSe₂ into SnS₂ (Zribi 2019). It was 0.4 to 0.5 eV too small into BN from three dichalcogenides (Ulstrup 2019, Sushko 2020, Magorrian 2022), and 0.4 too large from MoSe₂ into PbI₂ (Xiao 2020). From WS₂ into GaS it is 0.97 eV, against 0.58 for stoichiometric GaS and 0.92 for a sulphur-poor film (Lu 2021). The least change below is a guess from those misses. No binding energy was checked.", "properties": {"barrier for electrons": {"bar": "unchecked", "least_change_taken_as_resolved": "0.6 eV"}}, "failed": {"barrier for holes": "an error in a change of 1.12 eV, against a bar of 0.35 and 1.07 for predicting no change, mostly through three doubtful measurements among nine"}}, "caution": "Some of these results are doubtful; see the notes after them.", "first": {"name": "MoS2", "formula": "MoS2", "structure_type": "trigonal prisms, like MoS₂", "edges_against_the_facing_vacuum_eV": {"r2SCAN": {"valence": -6.111, "conduction": -4.344}, "HSE06": {"valence": -6.361, "conduction": -4.207}, "HSE06_with_spin_orbit_shift": {"valence": -6.286, "conduction": -4.212}}, "edges_in_this_cell's_zone": ["K", "K"], "gap_eV": 2.074, "least_direct_gap_eV": 2.074, "vacuum_rise_from_far_to_facing_side_eV": 0.0, "before_relaxing": {"symbols": ["S", "Mo", "S"], "cell": [[3.1571, 0.0, 0.0], [-1.57855, 2.734129, 0.0], [0.0, 0.0, 17.153204]], "positions": [[-0.0, 1.822753, 7.0], [0.0, 0.0, 8.576602], [-0.0, 1.822753, 10.153204]]}, "relaxed": {"symbols": ["S", "Mo", "S"], "cell": [[3.174149, 0.0, 0.0], [-1.587075, 2.748894, 0.0], [0.0, 0.0, 17.111484]], "positions": [[-0.0, 1.832596, 7.0], [-0.0, 0.0, 8.555742], [-0.0, 1.832596, 10.111484]]}}, "second": {"name": "HfS3", "formula": "HfS3", "structure_type": "chains of trigonal prisms, like ZrSe₃", "edges_against_the_facing_vacuum_eV": {"r2SCAN": {"valence": -6.212, "conduction": -4.74}, "HSE06": {"valence": -6.55, "conduction": -4.603}, "HSE06_with_spin_orbit_shift": {"valence": -6.542, "conduction": -4.604}}, "edges_in_this_cell's_zone": ["0.25 Å⁻¹ from Γ", "Γ"], "gap_eV": 1.937, "least_direct_gap_eV": 1.941, "vacuum_rise_from_far_to_facing_side_eV": 0.0, "before_relaxing": {"symbols": ["Hf", "Hf", "S", "S", "S", "S", "S", "S"], "cell": [[3.627681, 0.0, 0.0], [0.0, 5.182528, 0.0], [0.0, 0.0, 19.890601]], "positions": [[2.720761, 0.718521, 11.319666], [0.90692, 3.279243, 8.570935], [0.90692, 4.841576, 12.849191], [0.90692, 0.702165, 9.474437], [2.720761, 3.295599, 10.416165], [0.90692, 1.742153, 12.890601], [2.720761, 2.255611, 7.0], [2.720761, 4.338716, 7.041411]]}, "relaxed": {"symbols": ["Hf", "Hf", "S", "S", "S", "S", "S", "S"], "cell": [[3.589597, 0.0, 0.0], [0.0, 5.108571, 0.0], [0.0, 0.0, 19.871308]], "positions": [[2.692198, 0.693097, 11.312253], [0.897399, 3.247617, 8.559054], [0.897399, 4.76112, 12.862485], [0.897399, 0.693672, 9.459936], [2.692198, 3.247043, 10.411372], [0.897399, 1.72512, 12.871308], [2.692198, 2.215595, 7.0], [2.692198, 4.288166, 7.008822]]}}, "alignment": "type II, with electrons in HfS₃ and holes in MoS₂, 1.61 eV apart", "barriers_from_first_into_second_eV": {"electron": -0.461, "hole": 0.325}, "stack": {"principal_strains": [[0.0273, -0.0015], [0.0015, -0.0253]], "spacing_A": 3.351, "rigid_binding_meV_per_A2": 17.93, "rise_of_second_sheet_by_the_dipole_eV": -0.069, "before_relaxing": {"symbols": ["S", "Mo", "S", "S", "Mo", "S", "S", "Mo", "S", "S", "Mo", "S", "S", "Mo", "S", "S", "Mo", "S", "S", "Mo", "S", "S", "Mo", "S", "S", "Mo", "S", "S", "Mo", "S", "S", "Mo", "S", "S", "Mo", "S", "S", "Mo", "S", "S", "Mo", "S", "S", "Mo", "S", "S", "Mo", "S", "Hf", "Hf", "S", "S", "S", "S", "S", "S", "Hf", "Hf", "S", "S", "S", "S", "S", "S", "Hf", "Hf", "S", "S", "S", "S", "S", "S", "Hf", "Hf", "S", "S", "S", "S", "S", "S", "Hf", "Hf", "S", "S", "S", "S", "S", "S", "Hf", "Hf", "S", "S", "S", "S", "S", "S", "Hf", "Hf", "S", "S", "S", "S", "S", "S", "Hf", "Hf", "S", "S", "S", "S", "S", "S"], "cell": [[8.607115, 0.0, 0.0], [-2.724612, 16.638473, 0.0], [0.0, 0.0, 26.384792]], "positions": [[5.472316, 3.812984, 7.0], [6.679785, 5.199523, 8.555742], [5.472316, 3.812984, 10.111484], [4.907292, 0.69327, 7.0], [6.11476, 2.079809, 8.555742], [4.907292, 0.69327, 10.111484], [4.11001, 12.13222, 7.0], [5.317479, 13.518759, 8.555742], [4.11001, 12.13222, 10.111484], [3.544986, 9.012507, 7.0], [4.752454, 10.399046, 8.555742], [3.544986, 9.012507, 10.111484], [2.979961, 5.892793, 7.0], [4.187429, 7.279332, 8.555742], [2.979961, 5.892793, 10.111484], [2.414936, 2.773079, 7.0], [3.622405, 4.159618, 8.555742], [2.414936, 2.773079, 10.111484], [-0.8747, 16.291839, 7.0], [3.05738, 1.039905, 8.555742], [-0.8747, 16.291839, 10.111484], [1.617655, 14.212029, 7.0], [2.825124, 15.598569, 8.555742], [1.617655, 14.212029, 10.111484], [1.05263, 11.092316, 7.0], [2.260099, 12.478855, 8.555742], [1.05263, 11.092316, 10.111484], [0.487606, 7.972602, 7.0], [1.695074, 9.359141, 8.555742], [0.487606, 7.972602, 10.111484], [-0.077419, 4.852888, 7.0], [1.130049, 6.239427, 8.555742], [-0.077419, 4.852888, 10.111484], [7.964672, 1.733175, 7.0], [0.565025, 3.119714, 8.555742], [7.964672, 1.733175, 10.111484], [4.675035, 15.251934, 7.0], [0.0, 0.0, 8.555742], [4.675035, 15.251934, 10.111484], [-1.439725, 13.172125, 7.0], [-0.232256, 14.558664, 8.555742], [-1.439725, 13.172125, 10.111484], [6.602366, 10.052411, 7.0], [-0.797281, 11.43895, 8.555742], [6.602366, 10.052411, 10.111484], [6.037341, 6.932697, 7.0], [-1.362306, 8.319237, 8.555742], [6.037341, 6.932697, 10.111484], [1.524446, 12.604458, 15.072539], [4.384588, 11.564362, 17.825738], [5.223894, 10.332003, 13.522307], [2.968311, 13.643894, 16.924856], [2.940724, 10.524925, 15.97342], [3.540296, 12.804045, 13.513484], [2.36874, 11.364774, 19.384792], [3.518073, 9.677198, 19.37597], [4.357378, 8.444839, 15.072539], [7.21752, 7.404744, 17.825738], [-0.55029, 6.172385, 13.522307], [5.801243, 9.484276, 16.924856], [5.773656, 6.365307, 15.97342], [6.373227, 8.644427, 13.513484], [5.201671, 7.205156, 19.384792], [6.351005, 5.517579, 19.37597], [-1.362646, 10.524648, 15.072539], [1.497497, 9.484553, 17.825738], [2.336802, 8.252194, 13.522307], [0.08122, 11.564085, 16.924856], [0.053632, 8.445116, 15.97342], [0.653204, 10.724236, 13.513484], [-0.518352, 9.284965, 19.384792], [0.630981, 7.597389, 19.37597], [1.470286, 6.36503, 15.072539], [4.330428, 5.324935, 17.825738], [5.169734, 4.092576, 13.522307], [2.914151, 7.404467, 16.924856], [2.886564, 4.285497, 15.97342], [3.486136, 6.564618, 13.513484], [2.31458, 5.125347, 19.384792], [3.463913, 3.43777, 19.37597], [4.303218, 2.205412, 15.072539], [7.16336, 1.165317, 17.825738], [5.278054, 16.571431, 13.522307], [5.747083, 3.244849, 16.924856], [2.994884, 16.764352, 15.97342], [6.319067, 2.404999, 13.513484], [5.147511, 0.965729, 19.384792], [3.572233, 15.916625, 19.37597], [7.19031, 4.285221, 15.072539], [1.443337, 3.245126, 17.825738], [2.282642, 2.012767, 13.522307], [0.02706, 5.324658, 16.924856], [-0.000528, 2.205688, 15.97342], [0.599044, 4.484808, 13.513484], [8.034603, 3.045538, 19.384792], [0.576821, 1.357961, 19.37597], [-1.308486, 16.764076, 15.072539], [1.551657, 15.723981, 17.825738], [2.390962, 14.491621, 13.522307], [2.859991, 1.165039, 16.924856], [0.107792, 14.684543, 15.97342], [3.431975, 0.32519, 13.513484], [-0.464192, 15.524393, 19.384792], [0.685141, 13.836816, 19.37597], [4.411538, 14.684267, 15.072539], [-1.335435, 13.644172, 17.825738], [-0.49613, 12.411812, 13.522307], [5.855403, 15.723703, 16.924856], [5.827816, 12.604734, 15.97342], [6.427387, 14.883854, 13.513484], [5.255831, 13.444583, 19.384792], [6.405165, 11.757007, 19.37597]]}, "relaxed": {"symbols": ["S", "Mo", "S", "S", "Mo", "S", "S", "Mo", "S", "S", "Mo", "S", "S", "Mo", "S", "S", "Mo", "S", "S", "Mo", "S", "S", "Mo", "S", "S", "Mo", "S", "S", "Mo", "S", "S", "Mo", "S", "S", "Mo", "S", "S", "Mo", "S", "S", "Mo", "S", "S", "Mo", "S", "S", "Mo", "S", "Hf", "Hf", "S", "S", "S", "S", "S", "S", "Hf", "Hf", "S", "S", "S", "S", "S", "S", "Hf", "Hf", "S", "S", "S", "S", "S", "S", "Hf", "Hf", "S", "S", "S", "S", "S", "S", "Hf", "Hf", "S", "S", "S", "S", "S", "S", "Hf", "Hf", "S", "S", "S", "S", "S", "S", "Hf", "Hf", "S", "S", "S", "S", "S", "S", "Hf", "Hf", "S", "S", "S", "S", "S", "S"], "cell": [[8.607115, 0.0, 0.0], [-2.724612, 16.638473, 0.0], [0.0, 0.0, 26.359574]], "positions": [[5.472139, 3.809549, 7.000562], [6.683031, 5.200325, 8.543996], [5.471715, 3.808562, 10.079412], [4.904417, 0.690604, 7.009118], [6.123897, 2.077296, 8.545929], [4.911215, 0.695502, 10.097774], [4.111433, 12.12849, 7.0], [5.321791, 13.51811, 8.544784], [4.109804, 12.127042, 10.080866], [3.541915, 9.010365, 7.010024], [4.76075, 10.397222, 8.54713], [3.549239, 9.013338, 10.098678], [2.975331, 5.895893, 7.004796], [4.191468, 7.278796, 8.55244], [2.971379, 5.887656, 10.087678], [2.413319, 2.769273, 7.004733], [3.627695, 4.159966, 8.542105], [2.415853, 2.779617, 10.087087], [-0.878584, 16.294032, 7.012447], [3.064373, 1.040762, 8.554209], [-0.87797, 16.294429, 10.10178], [1.611752, 14.215609, 7.0056], [2.827449, 15.598068, 8.553694], [1.609583, 14.204517, 10.088051], [1.051649, 11.088079, 7.004473], [2.267237, 12.478989, 8.540299], [1.054017, 11.099259, 10.08472], [0.484148, 7.975652, 7.010984], [1.701633, 9.358844, 8.555142], [0.484641, 7.973128, 10.101687], [-0.080633, 4.853367, 7.003188], [1.131797, 6.24122, 8.548614], [-0.085882, 4.852556, 10.084232], [7.965993, 1.729664, 7.006802], [0.571, 3.120561, 8.546391], [7.965776, 1.738074, 10.094845], [4.670338, 15.254896, 7.01164], [0.004452, 0.001125, 8.556624], [4.668372, 15.246041, 10.096907], [-1.442665, 13.174065, 7.003167], [-0.231212, 14.559805, 8.551207], [-1.448549, 13.171721, 10.088063], [6.6034, 10.049495, 7.007599], [-0.791145, 11.442149, 8.545677], [6.605141, 10.058578, 10.092897], [6.033653, 6.936593, 7.009648], [-1.356578, 8.319516, 8.55595], [6.031892, 6.927825, 10.096949], [1.523767, 12.607113, 15.008686], [4.384864, 11.563597, 17.791798], [5.193601, 10.333689, 13.431684], [2.969291, 13.643719, 16.872447], [2.940352, 10.526327, 15.925733], [3.559539, 12.807622, 13.443139], [2.341091, 11.366437, 19.35685], [3.54427, 9.679166, 19.354731], [4.354617, 8.450859, 15.002687], [7.217541, 7.403798, 17.791301], [-0.575098, 6.163253, 13.427131], [5.800179, 9.482841, 16.870476], [5.775924, 6.367476, 15.922708], [6.400537, 8.649308, 13.434034], [5.174101, 7.205454, 19.35832], [6.376924, 5.51811, 19.353867], [-1.368465, 10.52748, 15.004977], [1.497378, 9.483301, 17.790839], [2.302915, 8.243146, 13.435933], [0.079394, 11.562816, 16.870733], [0.051138, 8.443932, 15.923138], [0.680485, 10.707688, 13.468466], [-0.544047, 9.286266, 19.359574], [0.657178, 7.59749, 19.352089], [1.470687, 6.366449, 15.003498], [4.331536, 5.323845, 17.790563], [5.129632, 4.097478, 13.469829], [2.914142, 7.404602, 16.87002], [2.886545, 4.285868, 15.926753], [3.529528, 6.572007, 13.450946], [2.287274, 5.124869, 19.358867], [3.489658, 3.437451, 19.352782], [4.303074, 2.202035, 15.0056], [7.163759, 1.165015, 17.791605], [5.252603, 16.57075, 13.439929], [5.749112, 3.242747, 16.86884], [5.720524, 0.125666, 15.923601], [6.338739, 2.414965, 13.41626], [5.121631, 0.966968, 19.359453], [3.598187, 15.916562, 19.35216], [7.192143, 4.284864, 15.001646], [1.443116, 3.244585, 17.791319], [2.246763, 2.008204, 13.459235], [0.026365, 5.324633, 16.869622], [-0.001998, 2.204872, 15.924332], [0.639559, 4.483999, 13.445058], [8.007094, 3.047612, 19.357238], [0.603069, 1.360116, 19.355074], [1.415904, 0.122403, 15.004178], [1.551882, 15.723527, 17.791109], [2.372579, 14.506556, 13.460754], [2.859152, 1.163171, 16.870884], [0.107461, 14.684722, 15.922799], [3.455562, 0.324212, 13.432404], [-0.491571, 15.524911, 19.35816], [0.71111, 13.837521, 19.353719], [4.415285, 14.685679, 15.006057], [-1.334866, 13.642873, 17.791621], [-0.507592, 12.403765, 13.430237], [5.855878, 15.723629, 16.871711], [5.828455, 12.606091, 15.923852], [-2.155352, 14.882462, 13.424886], [5.228582, 13.444131, 19.359186], [6.430823, 11.756479, 19.353024]]}}, "notes_on_the_results": {"warnings": ["One barrier is too near zero for this method to settle the type of alignment."]}, "run_times": ["r²SCAN+rVV10 relaxation of a free sheet in VASP, on 10×10 k-points (3 atoms): 214 s on 16 vCPUs (AMD EPYC).", "r²SCAN and HSE06 bands of a free sheet in VASP, on 18×18 k-points (3 atoms): 207 s on 16 vCPUs (AMD EPYC).", "r²SCAN bands of a free sheet with spin–orbit coupling in VASP, on 36×36 k-points (3 atoms): 238 s on 16 vCPUs (AMD EPYC).", "r²SCAN+rVV10 relaxation of a free sheet in VASP, on 9×6 k-points (8 atoms): 1,474 s on 16 vCPUs (AMD EPYC).", "r²SCAN and HSE06 bands of a free sheet in VASP, on 14×10 k-points (8 atoms): 429 s on 60 vCPUs (Intel Xeon).", "r²SCAN bands of a free sheet with spin–orbit coupling in VASP, on 14×10 k-points (8 atoms): 334 s on 60 vCPUs (AMD EPYC).", "r²SCAN+rVV10 search for the stack's spacing in VASP, on 3×2 k-points (112 atoms): 2,943 s on 60 vCPUs (AMD EPYC).", "r²SCAN+rVV10 relaxation of the stack in VASP, on 3×2 k-points (112 atoms): 5,605 s on 60 vCPUs (AMD EPYC).", "r²SCAN+rVV10 energy and dipole of the stack in VASP, on 3×2 k-points (112 atoms): 1,810 s on 60 vCPUs (AMD EPYC).", "r²SCAN+rVV10 energy and dipole of the stack's lower sheet in VASP, on 3×2 k-points (48 atoms): 758 s on 60 vCPUs (AMD EPYC).", "r²SCAN+rVV10 energy and dipole of the stack's upper sheet in VASP, on 3×2 k-points (64 atoms): 1,360 s on 60 vCPUs (AMD EPYC)."]}